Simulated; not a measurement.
{"material": "amorphous SiO₂/largely crystalline HfO₂ with an oxide layer of 75% Sm and 25% Zr", "family": "dipole layers between amorphous silica and largely crystalline hafnia", "design": {"dopant": "Zr", "codopant": "Sm", "share": 75}, "added_cations_1e14_per_cm2": {"Sm": 5.44, "Zr": 1.81}, "method": "Learned potentials made this structure. NEP89 quenched the two films, and PET-MAD relaxed them, and then, with every mass set to 25 u, melted the middle of the stack at 5000 K, held it at 3200 K for 4.5 ps, cooled it to 1400 K in 9 ps and then to 100 K, and relaxed it. r²SCAN in our DFT code at 500 eV (PAW, Γ point, dipole correction) then relaxed it for up to 12 steps, towards 0.12 eV/Å. Atoms tagged 0 stayed where the potentials put them, and those tagged 2 moved as one body. The undoped stacks' and crystalline oxides' values were calculated beforehand in our DFT code, with the same PAW files. A threshold shift is the vacuum step of a blank, which is the same stack with a layer of HfO₂, less this stack's. The learned potential is poor for open 4f shells, so it melted Y in place of Sm, and only the DFT relaxation tells the two apart. There Sm is trivalent, with its 4f electrons held in the core, so their levels are left out of the gap.", "check_against_measurements": "This method missed its check: for six elements, differences between mean shifts were 0.32 V off, where 0.25 was allowed and predicting no change gives 0.44. That supports a large change's direction, and not its size. The other quantities are unchecked. No measured shift was compared for Sm. No measured shift was compared for Zr.", "limits": "There is no silicon channel, gate metal or fixed charge, and the layer was put at the interface by hand. The potentials have no explicit long-range electrostatics. PET-MAD's energies favour large dipoles more than r²SCAN's do, so it probably exaggerates differences between layers. The slab's free faces can set its gap. The melt's height is fixed by an assumed volume for each oxide, which the added thickness mostly repeats.", "note": "This is one small glass. Its step scatters from glass to glass by 0.6 to 1.2 V, depending on the layer, so only the mean of many is a prediction. A state's shares are as our DFT code divides it among the atoms, and another division would give other shares.", "caution": "Some of these results are doubtful; see the notes after them.", "zero_of_the_shifts": "The blank only adds HfO₂ to HfO₂, which should shift nothing, yet its vacuum step lies 0.26 ± 0.05 V from that of the stack with no layer, for an unknown cause. So the zero of these shifts is unsure by about that much, and those from the blank were mostly more negative than the measured ones.", "threshold_shift_of_all_cells_V": {"mean": -0.406, "standard_error": 0.067, "cells": 128, "mean_from_the_stack_with_no_layer": -0.142}, "r2SCAN": {"vacuum_step_hafnia_less_silica_eV": -1.615, "slab_gap_eV": 3.8, "highest_filled_state_shares": {"O": 0.95, "Si": 0.04, "Hf": 0.0, "Zr": 0.0, "Sm": 0.01}, "lowest_empty_state_shares": {"O": 0.39, "Si": 0.0, "Hf": 0.6, "Zr": 0.0, "Sm": 0.0}, "threshold_shift_V": 0.226, "largest_force_left_eV_per_angstrom": 0.25, "dopants": {"Sm": {"effective_coordination_number": 5.72, "oxygen_bond_angstrom": 2.338, "share_of_its_oxygens_on_Si": 0.45, "share_of_its_oxygens_on_Hf": 0.61}, "Zr": {"effective_coordination_number": 4.96, "oxygen_bond_angstrom": 2.063, "share_of_its_oxygens_on_Si": 0.55, "share_of_its_oxygens_on_Hf": 0.45}}, "Si_O_Si_bridges": 41, "oxygens_on_one_Si": 14, "O_O_bonds": 0}, "structure_from_the_learned_potentials": {"cell_angstrom": [10.5, 10.5, 29.0], "elements": "O O O Si O O Si Si O O O O O O Si O O Si Si O O O Si O O Si Si Si Si O O O Si Si O O O O O O O O O Si O Si O O O O O O Si Si Si O Si O Si O Si O O Si O Si Si O O O O O O O Hf O O O Hf O O O Hf O O O O Hf Hf Hf O Hf Hf Hf O Hf Hf O Hf O Hf Hf O O O Hf Hf O O O O O Hf O O O Hf O O O Hf Hf O Hf O Hf Hf O O O O O O O O O Hf O O O O O O O Zr Sm O Sm Sm Sm O O O Sm Zr O O O O Sm O O O O O", "tags": "001010111011001110000110000011110101011110001100110011000111111100001100212122211211121222112121112111212212211112122212222121111112221122221212111111111111111111111", "positions_angstrom": [[1.993, 1.491, 8.724], [4.124, 2.274, 7.327], [2.464, 8.72, 13.759], [9.264, 4.665, 5.803], [8.725, 8.784, 9.734], [5.684, 2.677, 5.296], [4.79, 8.852, 8.992], [3.78, 4.136, 11.01], [7.997, 0.664, 10.297], [8.797, 4.752, 7.357], [4.304, 3.061, 12.135], [1.01, 5.804, 9.644], [2.145, 7.383, 7.787], [10.11, 0.345, 8.479], [5.868, 6.029, 9.611], [6.997, 6.839, 10.544], [3.524, 3.391, 9.618], [0.971, 0.713, 7.716], [4.201, 2.12, 5.721], [4.209, 0.537, 5.359], [8.827, 8.846, 5.812], [2.258, 1.178, 16.344], [8.702, 10.28, 9.069], [0.707, 1.694, 6.434], [6.186, 9.282, 5.792], [2.077, 8.446, 6.554], [9.853, 7.606, 6.122], [4.667, 9.713, 6.18], [4.315, 1.427, 12.545], [4.163, 8.777, 15.949], [6.43, 5.702, 13.355], [6.636, 4.838, 8.803], [0.854, 7.152, 8.752], [9.259, 3.505, 11.21], [7.365, 2.613, 7.426], [4.856, 5.317, 10.676], [4.688, 10.034, 7.768], [3.58, 8.932, 9.984], [9.119, 7.414, 14.144], [0.821, 8.352, 9.812], [2.976, 0.651, 12.104], [10.065, 7.369, 7.748], [2.804, 2.816, 5.148], [7.881, 3.848, 8.344], [6.146, 9.272, 9.779], [9.879, 1.045, 12.891], [1.689, 9.894, 7.159], [1.978, 3.761, 7.425], [7.06, 7.436, 15.972], [5.062, 8.657, 13.454], [3.549, 8.567, 5.879], [7.71, 10.076, 7.816], [3.903, 8.227, 14.464], [1.062, 5.625, 11.272], [2.926, 2.761, 8.294], [8.186, 3.61, 5.129], [1.425, 3.113, 6.04], [7.391, 9.145, 11.918], [7.373, 4.362, 13.5], [10.474, 1.587, 14.281], [7.275, 0.332, 11.748], [9.998, 2.136, 11.658], [5.175, 7.207, 8.69], [7.327, 8.409, 10.425], [9.304, 6.249, 5.386], [7.235, 2.443, 5.804], [7.643, 9.903, 6.205], [7.726, 0.898, 5.513], [8.749, 3.44, 9.659], [10.25, 4.725, 11.569], [0.268, 4.088, 5.469], [0.856, 7.983, 5.571], [8.313, 4.854, 23.818], [9.54, 8.373, 20.295], [1.769, 3.101, 23.442], [7.929, 3.789, 12.114], [8.311, 1.355, 23.814], [0.298, 10.102, 22.057], [9.684, 8.351, 22.343], [4.223, 1.476, 20.256], [9.654, 9.91, 17.99], [0.296, 3.103, 22.055], [8.758, 6.315, 15.984], [8.457, 4.684, 14.683], [5.884, 1.68, 16.71], [3.02, 10.109, 21.859], [7.16, 1.096, 19.759], [1.77, 10.102, 23.444], [1.77, 6.601, 23.438], [7.02, 6.602, 23.446], [5.776, 0.883, 11.983], [2.612, 3.141, 19.706], [4.436, 8.354, 22.34], [3.11, 10.183, 19.677], [3.064, 8.354, 23.81], [8.569, 10.071, 19.676], [8.162, 6.949, 19.668], [5.859, 4.76, 16.407], [7.016, 3.101, 23.443], [8.963, 2.175, 17.825], [8.414, 2.835, 19.618], [0.17, 5.123, 18.448], [0.621, 1.353, 23.87], [0.638, 9.223, 15.585], [3.064, 4.851, 23.808], [9.684, 1.352, 22.343], [3.971, 2.053, 16.026], [5.873, 8.356, 23.871], [5.546, 3.101, 22.052], [3.843, 8.304, 20.182], [9.645, 1.33, 20.235], [4.034, 6.458, 18.049], [5.553, 1.516, 18.712], [3.022, 6.604, 21.854], [6.563, 6.2, 18.842], [5.548, 6.604, 22.056], [4.431, 1.351, 22.343], [0.623, 4.855, 23.868], [1.305, 6.845, 18.522], [8.272, 10.102, 21.859], [7.019, 10.102, 23.442], [9.682, 4.852, 22.343], [8.314, 8.352, 23.816], [5.242, 4.844, 18.336], [0.623, 8.349, 23.869], [2.898, 6.515, 19.731], [0.423, 8.412, 17.445], [6.667, 3.395, 18.74], [1.785, 9.515, 18.369], [4.013, 3.008, 18.123], [9.27, 4.853, 19.964], [8.27, 6.602, 21.86], [0.298, 6.602, 22.049], [5.872, 4.852, 23.867], [9.053, 4.69, 17.176], [1.597, 4.895, 20.056], [4.435, 4.852, 22.338], [5.87, 1.352, 23.869], [3.017, 3.098, 21.855], [3.062, 1.354, 23.818], [4.172, 4.818, 20.151], [8.268, 3.106, 21.858], [1.807, 1.32, 19.614], [5.55, 10.103, 22.05], [4.845, 4.914, 14.679], [6.946, 7.82, 13.736], [6.357, 3.336, 14.252], [7.62, 3.156, 16.306], [5.467, 8.176, 17.59], [0.545, 1.246, 17.807], [2.434, 4.8, 11.608], [9.285, 7.065, 17.967], [0.344, 6.658, 15.946], [1.817, 0.367, 14.301], [0.572, 7.678, 14.214], [1.059, 6.925, 12.272], [7.168, 8.689, 19.183], [3.816, 6.582, 14.539], [3.431, 3.732, 15.241], [1.996, 9.177, 11.319], [8.248, 0.78, 12.97], [1.121, 3.403, 18.139], [4.14, 1.272, 14.188], [4.677, 10.228, 18.379], [0.279, 10.184, 12.609]]}, "structure_after_r2SCAN": {"cell_angstrom": [10.5, 10.5, 29.0], "elements": "O O O Si O O Si Si O O O O O O Si O O Si Si O O O Si O O Si Si Si Si O O O Si Si O O O O O O O O O Si O Si O O O O O O Si Si Si O Si O Si O Si O O Si O Si Si O O O O O O O Hf O O O Hf O O O Hf O O O O Hf Hf Hf O Hf Hf Hf O Hf Hf O Hf O Hf Hf O O O Hf Hf O O O O O Hf O O O Hf O O O Hf Hf O Hf O Hf Hf O O O O O O O O O Hf O O O O O O O Zr Sm O Sm Sm Sm O O O Sm Zr O O O O Sm O O O O O", "tags": "001010111011001110000110000011110101011110001100110011000111111100001100212122211211121222112121112111212212211112122212222121111112221122221212111111111111111111111", "positions_angstrom": [[1.993, 1.491, 8.724], [4.124, 2.274, 7.327], [2.465, 8.685, 13.625], [9.264, 4.665, 5.803], [8.749, 8.806, 9.734], [5.684, 2.677, 5.296], [4.874, 8.814, 8.913], [3.77, 4.248, 10.955], [8.012, 0.696, 10.27], [8.797, 4.752, 7.357], [4.352, 3.22, 12.096], [0.958, 5.814, 9.646], [2.145, 7.383, 7.787], [10.11, 0.345, 8.479], [5.91, 6.072, 9.561], [6.983, 6.893, 10.55], [3.496, 3.414, 9.619], [0.971, 0.713, 7.716], [4.201, 2.12, 5.721], [4.209, 0.537, 5.359], [8.827, 8.846, 5.812], [2.485, 1.256, 16.259], [8.705, 10.298, 9.058], [0.707, 1.694, 6.434], [6.186, 9.282, 5.792], [2.077, 8.446, 6.554], [9.853, 7.606, 6.122], [4.667, 9.713, 6.18], [4.376, 1.567, 12.453], [3.936, 8.765, 15.916], [6.379, 5.506, 12.97], [6.678, 4.824, 8.862], [0.854, 7.152, 8.752], [9.359, 3.364, 11.108], [7.365, 2.613, 7.426], [4.79, 5.445, 10.55], [4.688, 10.034, 7.768], [3.673, 8.733, 9.914], [8.935, 7.576, 13.963], [0.825, 8.393, 9.76], [3.035, 0.802, 11.979], [10.065, 7.369, 7.748], [2.804, 2.816, 5.148], [7.881, 3.848, 8.344], [6.171, 9.305, 9.735], [9.862, 1.012, 12.89], [1.689, 9.894, 7.159], [1.978, 3.761, 7.425], [7.022, 7.319, 15.832], [5.047, 9.134, 13.509], [3.549, 8.567, 5.879], [7.71, 10.076, 7.816], [3.915, 8.375, 14.37], [1.018, 5.632, 11.272], [2.926, 2.761, 8.294], [8.186, 3.61, 5.129], [1.425, 3.113, 6.04], [7.352, 9.213, 11.88], [7.385, 4.268, 13.266], [10.472, 1.645, 14.228], [7.272, 0.389, 11.714], [10.089, 1.978, 11.567], [5.335, 7.221, 8.537], [7.342, 8.458, 10.409], [9.304, 6.249, 5.386], [7.235, 2.443, 5.804], [7.643, 9.903, 6.205], [7.726, 0.898, 5.513], [8.852, 3.367, 9.561], [10.32, 4.579, 11.542], [0.268, 4.088, 5.469], [0.856, 7.983, 5.571], [8.398, 4.8, 23.643], [9.639, 8.304, 20.121], [1.854, 3.047, 23.267], [7.998, 3.578, 11.966], [8.396, 1.3, 23.639], [0.383, 10.048, 21.882], [9.769, 8.297, 22.168], [4.31, 1.444, 20.096], [9.638, 9.833, 17.819], [0.381, 3.049, 21.88], [8.811, 6.358, 15.745], [8.432, 4.759, 14.421], [5.967, 1.628, 16.563], [3.106, 10.055, 21.684], [7.241, 1.029, 19.567], [1.855, 10.048, 23.27], [1.855, 6.546, 23.263], [7.106, 6.547, 23.271], [5.803, 1.022, 11.848], [2.689, 3.105, 19.547], [4.521, 8.3, 22.166], [3.177, 10.138, 19.513], [3.149, 8.3, 23.636], [8.633, 9.998, 19.526], [8.248, 6.89, 19.487], [5.8, 4.588, 16.217], [7.102, 3.047, 23.268], [9.083, 2.218, 17.697], [8.476, 2.773, 19.48], [0.249, 5.038, 18.248], [0.706, 1.299, 23.696], [0.665, 9.458, 15.523], [3.149, 4.797, 23.634], [9.769, 1.298, 22.168], [4.105, 2.232, 15.908], [5.958, 8.302, 23.696], [5.631, 3.047, 21.878], [3.913, 8.237, 19.98], [9.721, 1.259, 20.068], [4.053, 6.338, 17.872], [5.632, 1.473, 18.548], [3.108, 6.549, 21.68], [6.643, 6.142, 18.656], [5.634, 6.55, 21.881], [4.516, 1.297, 22.168], [0.708, 4.801, 23.693], [1.366, 6.751, 18.264], [8.357, 10.048, 21.685], [7.104, 10.048, 23.268], [9.767, 4.798, 22.168], [8.399, 8.298, 23.641], [5.326, 4.79, 18.173], [0.708, 8.295, 23.694], [2.937, 6.455, 19.54], [0.461, 8.38, 17.252], [6.741, 3.356, 18.622], [1.805, 9.467, 18.259], [4.103, 2.985, 17.977], [9.332, 4.792, 19.76], [8.356, 6.548, 21.685], [0.383, 6.547, 21.874], [5.957, 4.798, 23.693], [9.274, 4.688, 16.846], [1.656, 4.855, 19.912], [4.52, 4.798, 22.164], [5.955, 1.297, 23.694], [3.102, 3.044, 21.681], [3.148, 1.3, 23.644], [4.24, 4.775, 19.985], [8.353, 3.052, 21.684], [1.9, 1.286, 19.484], [5.635, 10.049, 21.875], [4.888, 4.861, 14.426], [6.679, 7.678, 13.549], [6.396, 3.261, 14.073], [7.758, 3.093, 16.072], [5.472, 8.119, 17.471], [0.631, 1.15, 17.616], [2.455, 4.922, 11.599], [9.319, 7.025, 17.768], [0.296, 6.935, 15.625], [1.966, 0.473, 14.239], [0.331, 8.089, 13.924], [0.897, 6.956, 12.213], [7.232, 8.616, 19.095], [4.344, 6.767, 14.245], [3.382, 3.836, 15.028], [2.108, 9.233, 11.231], [8.233, 0.82, 12.953], [1.27, 3.373, 17.967], [4.229, 1.416, 14.075], [4.736, 10.206, 18.242], [0.17, 10.055, 12.725]]}, "notes_on_the_results": {"known_limit": "Where our DFT code holds a lanthanide's 4f shell in the core, it uses pslibrary's PAW files with an added f projector. That projector was set by agreement with VASP, so a repeat in VASP isn't wholly independent. "}, "run_times": ["melt and quench of 2 cells with the learned potential PET-MAD, 64 runs (165 atoms): 2,221 to 6,675 s each on 4 vCPUs (AMD EPYC, Intel Xeon).", "r²SCAN relaxation in our DFT code, 128 runs (165 atoms): 161 to 1,222 s each on 16 vCPUs (AMD EPYC, Intel Xeon).", "HSE06 single point in our DFT code, 4 runs (165 atoms): 526 to 1,057 s each on 16 vCPUs (AMD EPYC, Intel Xeon)."]}